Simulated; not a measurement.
{"property": "core-level binding energies and their shifts (XPS)", "surface": "hydroxylated β-Ga₂O₃(010), with 5.8 terminal OH and 5.8 bridging OH per nm²", "species": "What this step leaves on the surface.", "step": "First ligand exchange, on hydroxylated β-Ga₂O₃(010), with 5.8 terminal OH and 5.8 bridging OH per nm²: AlMe₃ monomer binds at O–H and loses Me as CH₄", "equation": "O–H* + AlMe₃ → O–AlMe₂* + CH₄", "notation": "A star marks what is bound to the surface. Me is methyl. AlMe₃ arrives as a monomer. Such compounds can form dimers or chains, and the energies leave out what it takes to part those.", "molecules": ["AlMe₃, trimethylaluminium (TMA)", "CH₄, methane"], "structure_from": "r²SCAN+rVV10 in our DFT code relaxed it, after a search with a learned potential. In that functional the step's energy is -3.17 eV, where a negative one is downhill. That doesn't show that the step occurs, and the product may have lower forms.", "series": ["Core levels after a step on several surfaces: AlMe₃ monomer binds at X–H and loses Me as CH₄, changing the surface", "Core levels after a step on hydroxylated β-Ga₂O₃(010), with 5.8 terminal OH and 5.8 bridging OH per nm²: MMe₃ binds at O–H and loses Me as CH₄, changing the central atom M", "Core levels after a step on hydroxylated β-Ga₂O₃(010), with 5.8 terminal OH and 5.8 bridging OH per nm²: AlL₃ binds at O–H and loses L as HL, changing the ligand L", "Core levels after a step on hydroxylated β-Ga₂O₃(010), with 5.8 terminal OH and 5.8 bridging OH per nm²: a precursor of Al binds at O–H and loses Me as CH₄, changing the rest of the precursor"], "slab": "The slab was cut from the bulk crystal, with 6 planes, of which the lowest 2 are held. Water was split on it, at places that were sought with the learned potential PET-MAD and ranked in r²SCAN+rVV10. Its back has the same ending, which is held too. Here its cell has 88 O, 48 Ga, 37 H, Al and 2 C in all, on 1.37 nm², which makes 0.73 of the added species per nm². The clean face is metastable, as a rearranged form of a slab of 168 atoms lies about 0.9 eV lower in r²SCAN+rVV10.", "definition": "A binding energy is the energy that takes one electron out of that atom's core shell, with the other electrons relaxed and the nuclei held, as in the main line of an X-ray photoelectron spectrum (XPS). It counts from the clean face's vacuum level, with the substrate's own lines held where they are on the clean face, as spectra are aligned in practice. A measured spectrum counts from the sample's Fermi level, and so lies several eV lower, so it's the distances between the lines here, the substrate's included, that compare with one. A shift is this line less the other, so that a positive one is a higher binding energy. Its initial-state part is the change in the depth of the shell's Kohn–Sham level without a hole, and its final-state part is the rest, which is negative where the hole is better screened. Satellites, multiplets and vibrations are left out.", "method": "Plane-wave PAW DFT in VASP 6.6.1, in r²SCAN, HSE06 and PBEsol, all on that one structure, with a cutoff of 450 eV, real-space projectors, Gaussian smearing of 0.05 eV, the Γ point, and the Coulomb kernel cut off across the vacuum. The PAW files are O, Ga_d, H, Al_GW and C. Each energy is the difference of two self-consistent total energies, with and without the hole (ΔSCF). The hole is spherical and has no spin, and the rest of the core is frozen. The runs have no spin. The electron leaves the slab. Our own classical correction turns the thin slab, with a hole in every cell, into a thick solid with one hole. It treats the hole as a charge in a layered dielectric (after Komsa and Pasquarello, Phys. Rev. Lett. 110, 095505, 2013), whose permittivity is the slab's own answer to a field in r²SCAN. With a hole the bands' fillings are held, with few or no empty bands, so VASP's warnings of too few bands and of their order are expected. The energy is minimised until a step gains under 3 meV, or for at most 16 steps (twice, if those still gain over 30), in PBEsol from the ground state's orbitals, and then in each other functional from the last one's. That aims at the state which grows out of the ground state, though where the hole pulls an empty level down, electrons can drift into it. Charges are Bader's, from critic2, and count the hole's own. They're only a rough guide to a shift, since a hole makes its atom's basin swell, and the border between two atoms of one element moves easily. So a species' gain of Bader electrons overstates what the hole draws from the slab, most of all where its atom is bonded to the surface. A bond here is a distance within about 0.4 Å of the sum of two covalent radii. For H that is 0.3 Å, so a line's fragment may be named without an H that bridges to the surface.", "scale": "The calculation gives only differences, so each functional is made to match one measured line of each element, which no shift depends on: Al 2p3/2 at 72.7 eV from the Fermi level in aluminium (as given by Preobrajenski et al., 2021), with HSE06 made to match r²SCAN on AlCl3 gas instead; C 1s at 290.84 eV in CH4 gas (as given by Wang and Chong, 2025); O 1s at 539.9 eV in H2O gas (as given by Ozaki et al., 2016); Ga 2p3/2 at 1116.4 eV from the Fermi level in gallium (as given by the X-Ray Data Booklet), with HSE06 made to match r²SCAN on GaMe3 gas instead. ", "known_errors": "Our lab check was on OH, water and small molecules on oxides, half of them on TiO₂. r²SCAN missed 14 measured shifts between two lines of one element in one sample by 0.30 eV on average, or 11% of their mean size (HSE06 by 0.31 eV and PBEsol by 0.29 eV), and by 1.1 at most, and had the right sign in 14 of the 14 of 0.2 eV or more. It missed 4 distances between lines of unlike elements by 0.34 eV on average, or 0.16% (HSE06 by 0.26 eV and PBEsol by 0.53 eV), and by 0.5 at most. That met our own marks. It had no case like this one, with such a species on this sort of substrate, so these values' errors may be larger. The scale of Al and Ga is set in a metallic crystal, and carries over to other materials less well. On such scales r²SCAN's binding energies of gases were off from measurements by -0.1 to +0.1 eV for Sn, -1.2 to -0.3 eV for Ti, -1.1 to -0.3 eV for Cr, +0.3 to +0.4 eV for Fe and +0.2 to +0.9 eV for Co (at most 0.3%), and no other element was tested. A distance between such a line and another element's has that error too, and shifts between like compounds should be surer. On the molecules by which we chose the PAW files, r²SCAN's shifts differed on average from those of all-electron PySCF, whose whole core relaxes, by 0.15 eV for Al (6%; 6 molecules; 0.09 eV in the final-state part alone), 0.05 eV for C (1%; 10 molecules; 0.03 eV in the final-state part alone), 0.03 eV for O (2%; 8 molecules; 0.05 eV in the final-state part alone) and 0.04 eV for Ga (2%; 4 molecules; 0.29 eV in the final-state part alone). In tests on a few insulators and semiconductors, a line moved by 0.03 eV on average and 0.16 at most with the holes twice as far apart, at the same coverage (21 holes, in PBEsol); by 0.03 eV on average and 0.10 at most with a thicker slab (9 holes, in PBEsol); by 0.01 eV on average and 0.08 at most with a finer k-mesh (15 holes, in PBEsol); by 0.03 eV on average and 0.13 at most with a cutoff of 600 eV and exact projectors (9 holes, in r²SCAN). Between our thin slabs of one compound, the distance of the substrate's own lines from each other varies by up to about 0.4 eV (0.7 in SrTiO₃). No shift of a surface species from a free molecule was checked against measurements, and such a one also has the error of the face's vacuum level. The lines are for this coverage, and include the field of the species in the other cells. In three PBEsol tests outside metals, a quarter of the coverage moved a line by 0.14 to 0.37 eV, or 14 to 27% of the species' change to the vacuum level. A line also depends on its structure: bonds 0.02 Å shorter moved one molecule's Hf 4f by 0.22 eV.", "substrate": {"about": "Its own lines are of a hole on one atom near the clean slab's middle, which is only 6 Å under its outermost atoms, moved by their initial-state shifts to the mean of that element's atoms there.", "binding_energy_eV": {"Ga 2p3/2": {"r²SCAN": 1122.49, "HSE06": 1122.66, "PBEsol": 1122.23}, "O 1s": {"r²SCAN": 535.74, "HSE06": 535.76, "PBEsol": 535.77}}, "standard_deviation_of_those_atoms'_levels_in_r²SCAN_eV": {"Ga": 0.1, "O": 0.19}, "electronic_permittivity_in_the_slab's_middle_in_r²SCAN": 3.7, "change_of_the_vacuum_level_from_the_clean_face's_in_r²SCAN_eV": 0.36}, "lines": [{"line": "Al 2p3/2", "atom": "Al1", "which_is": "Al in C2H6Al, bonded to 2 C, and to 3 O of the surface", "atoms_like_it_with_itself": 1, "bond_lengths_ang": {"C": [1.99, 2.0], "surface O": [1.87, 2.0, 2.01]}, "height_over_the_clean_face's_outermost_heavy_atom_ang": 0.1, "binding_energy_eV": {"r²SCAN": 77.68, "HSE06": 77.64, "PBEsol": 77.51}, "shifts": [{"from": "free AlMe3's Al bonded to 3 C", "eV": {"r²SCAN": -1.66, "HSE06": -1.67, "PBEsol": -1.81}, "initial-state_part_in_r²SCAN_eV": -0.44, "final-state_part_in_r²SCAN_eV": -1.22}], "in_r²SCAN": {"bader_charge_without_and_with_the_hole_e": [2.4, 2.62], "species'_gain_of_bader_electrons_with_the_hole": 0.3, "correction_for_the_hole's_images_already_included_eV": 2.59}}, {"line": "C 1s", "atom": "C2", "which_is": "C in C2H6Al, bonded to 3 H and Al", "atoms_like_it_with_itself": 1, "bond_lengths_ang": {"H": [1.1, 1.1, 1.1], "Al": [2.0]}, "height_over_the_clean_face's_outermost_heavy_atom_ang": 1.5, "binding_energy_eV": {"r²SCAN": 287.64, "HSE06": 287.7, "PBEsol": 287.71}, "shifts": [{"from": "free AlMe3's C bonded to 3 H and Al", "eV": {"r²SCAN": -1.82, "HSE06": -1.78, "PBEsol": -1.83}, "initial-state_part_in_r²SCAN_eV": -0.87, "final-state_part_in_r²SCAN_eV": -0.95}], "in_r²SCAN": {"bader_charge_without_and_with_the_hole_e": [-0.59, -1.31], "species'_gain_of_bader_electrons_with_the_hole": 0.11, "correction_for_the_hole's_images_already_included_eV": 2.78}}, {"line": "C 1s", "atom": "C3", "which_is": "C in C2H6Al, bonded to 3 H and Al", "atoms_like_it_with_itself": 1, "bond_lengths_ang": {"H": [1.09, 1.1, 1.11], "Al": [1.99]}, "height_over_the_clean_face's_outermost_heavy_atom_ang": 0.6, "binding_energy_eV": {"r²SCAN": 287.91, "HSE06": 287.97, "PBEsol": 287.94}, "shifts": [{"from": "free AlMe3's C bonded to 3 H and Al", "eV": {"r²SCAN": -1.54, "HSE06": -1.51, "PBEsol": -1.6}, "initial-state_part_in_r²SCAN_eV": -0.32, "final-state_part_in_r²SCAN_eV": -1.22}], "in_r²SCAN": {"bader_charge_without_and_with_the_hole_e": [-0.62, -1.31], "species'_gain_of_bader_electrons_with_the_hole": 0.13, "correction_for_the_hole's_images_already_included_eV": 2.63}}, {"line": "O 1s", "atom": "O4", "which_is": "surface O bonded to H and Ga, and to Al of the species", "atoms_like_it_with_itself": 2, "bond_lengths_ang": {"H": [0.96], "Ga": [1.87], "species Al": [2.0]}, "height_over_the_clean_face's_outermost_heavy_atom_ang": -0.1, "binding_energy_eV": {"r²SCAN": 536.76, "HSE06": 536.74, "PBEsol": 536.73}, "shifts": [{"from": "the substrate's own line", "eV": {"r²SCAN": 1.02, "HSE06": 0.98, "PBEsol": 0.96}, "initial-state_part_in_r²SCAN_eV": -0.05, "final-state_part_in_r²SCAN_eV": 1.07}], "in_r²SCAN": {"bader_charge_without_and_with_the_hole_e": [-1.33, -0.88], "range_of_the_like_atoms'_initial-state_shifts_from_this_one_eV": [0.0, 0.19], "correction_for_the_hole's_images_already_included_eV": 2.52}}, {"line": "O 1s", "atom": "O5", "which_is": "surface O bonded to 2 Ga, and to Al of the species", "atoms_like_it_with_itself": 1, "bond_lengths_ang": {"Ga": [1.81, 1.92], "species Al": [1.87]}, "height_over_the_clean_face's_outermost_heavy_atom_ang": -1.8, "binding_energy_eV": {"r²SCAN": 535.38, "HSE06": 535.36, "PBEsol": 535.43}, "shifts": [{"from": "the substrate's own line", "eV": {"r²SCAN": -0.36, "HSE06": -0.39, "PBEsol": -0.34}, "initial-state_part_in_r²SCAN_eV": -0.64, "final-state_part_in_r²SCAN_eV": 0.28}], "in_r²SCAN": {"bader_charge_without_and_with_the_hole_e": [-1.39, -0.82], "correction_for_the_hole's_images_already_included_eV": 2.36}}], "agreement_of_the_functionals": {"shifts_whose_sign_they_agree_on": 5, "shifts_whose_sign_they_disagree_on": 0, "their_mean_span": "0.08 eV, or 6% of the shifts' mean size"}, "clean_face's_top_atoms'_binding_energies_in_r²SCAN_eV": ["O bonded to H and Ga, 0.2 Å deep: 536.30", "O bonded to H and Ga, 0.6 Å deep: 536.90", "O bonded to H and 2 Ga, 1.7 Å deep: 536.92", "O bonded to 3 Ga, 1.9 Å deep: 535.66", "O bonded to 4 Ga, 3.3 Å deep: 535.92"], "structure": {"about": "In Å, with z along the outward normal. The atoms with lines are numbered, and the rest of the species and the slab's nearest atoms follow.", "cell_ang": [[11.595, 0.0, 0.0], [-2.913, 11.854, 0.0], [0.0, 0.0, 24.0]], "atoms": ["Al1 0.00 0.00 0.00", "C2 -1.30 0.55 1.41", "C3 1.62 -1.02 0.55", "O4 0.63 1.89 -0.17", "O5 0.14 0.27 -1.85", "H -1.76 -0.27 1.96", "H -2.14 1.12 0.98", "H -0.85 1.20 2.17", "H 1.48 -1.64 1.45", "H 1.89 -1.74 -0.25", "H 2.49 -0.37 0.73", "H 0.41 2.57 0.47", "Ga 0.40 -0.73 -3.33", "Ga 0.30 2.18 -1.99", "O -1.15 -1.58 -0.47", "H 0.90 -3.61 -1.03", "H -1.57 -1.92 0.32", "Ga 3.49 -1.62 -1.96", "H 4.55 -1.49 0.24", "H 3.65 0.79 -1.16", "O 3.12 -3.47 -1.89", "O 3.15 0.29 -1.86", "O -1.01 2.25 -3.41", "O 0.40 4.08 -1.96", "O -2.71 0.25 -1.84", "O -1.18 -1.65 -3.51", "O 0.41 -3.63 -1.87", "O 1.65 2.33 -3.38", "O 4.87 -1.54 -0.67", "O 0.40 0.27 -4.89", "Ga -2.23 -1.65 -2.00", "O 1.97 -1.70 -3.34", "H -3.66 0.29 -1.59", "Ga -2.58 1.36 -3.36", "O 4.80 1.88 -0.51"]}, "run_times": ["the ground state of a slab in VASP, in PBEsol and then r²SCAN and then HSE06, with its answer to a field (176 atoms): 3,299 s on 16 vCPUs (Intel Xeon).", "a core hole of a slab in VASP, in PBEsol and then r²SCAN and then HSE06, 5 runs (176 atoms): 2,041 to 4,023 s each on 16 vCPUs (AMD EPYC, Intel Xeon)."]}